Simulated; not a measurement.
{"formula": "CdP4", "space_group": "P2_1/c", "property": "Seebeck coefficient against doping and temperature", "of": {"carriers": "holes"}, "method": {"name": "Boltzmann equation at a constant relaxation time, on r²SCAN's bands with spin–orbit coupling", "program": "The DFT code and BoltzTraP2 26.3.1", "known_error": "In our tests on 18 doped crystals with gaps under 1 eV in r²SCAN, it missed 76 measured coefficients by 24 μV/K in the median, and nine in ten by under 100."}, "notes": ["BoltzTraP2 interpolated the bands from 451 k-points that symmetry leaves distinct, and misses further points near the edges by about 1 meV.", "The undoped values hang on the gap, and the coefficient above all on the assumption that electrons and holes have the same relaxation time. At 300 and 600 K they hold only for a perfect crystal, since a real one's defects can outnumber so few carriers. At 300 K the coefficient can be tens of μV/K off, since the sums count no state over 18 kT from the Fermi level.", "Each mass is that of one parabolic band with as many holes and the same conductivity or Seebeck coefficient. Those are of the holes alone, and count the undoped crystal's own among them.", "The values without an axis are for grains of all orientations side by side. In so low a symmetry the axes are the conductivity's principal ones, which are found anew at each doping and temperature.", "While one sign of carrier conducts, the coefficient depends on how the relaxation time changes with energy, and not on its length. The second set of values has scattering in proportion to the density of states, which in doped crystals missed measurements by more, nearly always falling short, and sometimes had the wrong sign.", "Doping only moves the Fermi level in the static crystal's bands, which is crude at 10²¹ per cm³. Phonon drag and polarons are left out, and whether the crystal can be so doped or so heated isn't calculated."], "caution": "Some of these results are doubtful; see the notes after them.", "values": {"net_doping_per_cm3": [1e+18, 1e+19, 1e+20, 1e+21], "seebeck_coefficient_microvolt_per_K": {"300 K": [342, 164, 95, 37], "600 K": [485, 305, 178, 70], "900 K": [261, 390, 239, 97]}, "seebeck_coefficient_with_scattering_by_density_of_states_microvolt_per_K": {"300 K": [277, 104, -13, 23], "600 K": [375, 187, 40, 40], "900 K": [313, 256, 96, 50]}, "seebeck_coefficient_by_axis_microvolt_per_K": {"best conducting": {"300 K": [348, 171, 94, 31], "600 K": [493, 308, 173, 61], "900 K": [420, 395, 230, 86]}, "second": {"300 K": [327, 147, 79, 47], "600 K": [459, 279, 167, 83], "900 K": [-70, 379, 239, 112]}, "third": {"300 K": [345, 169, 120, 44], "600 K": [495, 338, 211, 82], "900 K": [258, 388, 270, 111]}}, "conductivity_over_relaxation_time_1e18_per_ohm_m_s": {"300 K": [0.11, 1.0, 7.5, 56], "600 K": [0.087, 0.83, 7.0, 55], "900 K": [0.2, 0.73, 6.5, 53]}, "conductivity_over_relaxation_time_by_axis_1e18_per_ohm_m_s": {"best conducting": {"300 K": [0.19, 1.8, 15, 99], "600 K": [0.16, 1.6, 14, 95], "900 K": [0.31, 1.4, 12, 90]}, "second": {"300 K": [0.093, 0.83, 4.5, 36], "600 K": [0.064, 0.59, 4.3, 36], "900 K": [0.15, 0.48, 4.0, 35]}, "third": {"300 K": [0.037, 0.35, 3.1, 34], "600 K": [0.034, 0.33, 3.2, 34], "900 K": [0.13, 0.35, 3.3, 33]}}, "undoped_seebeck_coefficient_microvolt_per_K": {"300 K": 367, "600 K": 186, "900 K": 135}, "undoped_seebeck_coefficient_with_scattering_by_density_of_states_microvolt_per_K": {"300 K": 894, "600 K": 452, "900 K": 282}, "undoped_seebeck_coefficient_by_axis_microvolt_per_K": {"best conducting": {"300 K": 761, "600 K": 465, "900 K": 365}, "second": {"300 K": 462, "600 K": -332, "900 K": -223}, "third": {"300 K": -510, "600 K": 214, "900 K": 135}}, "undoped_conductivity_over_relaxation_time_1e18_per_ohm_m_s": {"300 K": 1e-05, "600 K": 0.012, "900 K": 0.17}, "undoped_conductivity_over_relaxation_time_by_axis_1e18_per_ohm_m_s": {"best conducting": {"300 K": 1.4e-05, "600 K": 0.017, "900 K": 0.25}, "second": {"300 K": 8.4e-06, "600 K": 0.0097, "900 K": 0.16}, "third": {"300 K": 7.4e-06, "600 K": 0.0083, "900 K": 0.11}}, "undoped_carriers_of_each_sign_per_cm3": {"300 K": 64000000000000.0, "600 K": 9e+16, "900 K": 1.6e+18}, "fermi_level_below_the_valence_band_top_eV": {"300 K": [-0.03, 0.04, 0.18, 0.4], "600 K": [-0.14, -0.02, 0.14, 0.39], "900 K": [-0.24, -0.11, 0.09, 0.38]}, "conductivity_mass_in_electron_masses": {"300 K": [0.27, 0.28, 0.38, 0.5], "600 K": [0.33, 0.34, 0.4, 0.51], "900 K": [0.4, 0.4, 0.44, 0.53]}, "seebeck_mass_in_electron_masses": {"300 K": [0.31, 0.32, 0.73, 1.2], "600 K": [0.49, 0.53, 0.85, 1.2], "900 K": [0.77, 0.79, 0.96, 1.2]}, "highest_power_factor_over_relaxation_time_1e10_W_per_m_K2_s": {"300 K": 12, "600 K": 34, "900 K": 56}, "doping_at_that_power_factor_per_cm3": {"300 K": 3e+20, "600 K": 4e+20, "900 K": 5e+20}, "seebeck_coefficient_at_that_power_factor_microvolt_per_K": {"300 K": 79, "600 K": 114, "900 K": 138}, "with_a_coefficient_of_at_least_100_microvolt_per_K": {"highest_power_factor_over_relaxation_time_1e10_W_per_m_K2_s": {"300 K": 3.4}, "doping_at_that_power_factor_per_cm3": {"300 K": 4e+19}, "seebeck_coefficient_at_that_power_factor_microvolt_per_K": {"300 K": 100}}, "gap_of_these_bands_eV": 0.61}, "structure": {"cell": {"a": 5.289, "b": 5.176, "c": 7.66, "beta": 99.41}, "sites": [["Cd", "2a", 0, 0, 0], ["P", "4e", 0.2623, 0.2104, 0.7519], ["P", "4e", 0.3995, 0.602, 0.1003]], "relaxed_in": "r²SCAN", "starting_structure": "a measured one from the Crystallography Open Database"}, "ground_state": {"method": "r²SCAN", "program": "dft", "energy_above_hull_meV_per_atom": 0, "magnetic_order": "none"}, "notes_on_the_results": {"notes": ["The undoped crystal's own electrons and holes change the coefficient by 10 μV/K or more up to 10¹⁹ per cm³ at 900 K, and the second set's often at heavier doping and lower temperature too. Those values hang on the gap, and on giving electrons and holes the same relaxation time. r²SCAN usually makes a gap too narrow. HSE06 gives these bands a gap of 1.03 eV.", "The bands have a gap of 0.61 eV, against a gap of 0.62 eV without spin–orbit coupling.", "Within 0.3 eV of their top, the valence bands have maxima at Γ (one valley) and at a point near k = (0.24, 0.26, 0.15) (4 valleys, 0.20 eV lower). Here k is in the reciprocal axes of the conventional cell. Valleys with a barrier of under 15 meV between them count as one.", "The highest power factor is sought among the dopings of 10¹⁷ to 10²¹ per cm³ that give the coefficient the carriers' own sign, and leave the Fermi level within 0.5 eV of the gap. At 300 K its coefficient is under 100 μV/K in size, so the carriers' own conduction of heat would leave a poor thermoelectric.", "The remaining notes are on the crystal's structure and ground state.", "At its size, the gap in r²SCAN is typically 20 to 40% too narrow, by our tests, and can be under half the real one."]}, "run_times": {"this_property": ["r²SCAN+SOC single point with band energies, 3 runs (10 atoms, 90 k-points): from 15 s (bands at 63 k-points) to 29 s (bands at 197 k-points) on 16 vCPUs (AMD EPYC), summing to 73 s.", "BoltzTraP2, band interpolation and Boltzmann transport (10 atoms, 7 bands, 451 irreducible k-points): 7 s on 4 vCPUs (AMD EPYC).", "BoltzTraP2, band interpolation and search for valleys (10 atoms, 7 bands, 451 irreducible k-points): 4 s on 4 vCPUs (AMD EPYC).", "Together these used 20 vCPU-minutes."]}}